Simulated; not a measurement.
{"formula": "La8CoNi2", "space_group": "C2/m", "property": "relaxed structure and formation energy", "method": {"name": "r²SCAN", "program": "dft", "known_error": "On alloys and other crystals with few anions or none in our tests, it missed measured formation enthalpies by 0.05 eV per atom and volumes by 1.5% on average. Its competing phases and elements may have used any of our builds. Put on one zero, their energies agreed within 0.13 meV per atom in nine of ten, but about one magnetic run in fifty ended in another state."}, "notes": ["A learned potential took the relaxation's first steps, and DFT finished it. No distortion of lower symmetry was looked for, except any that an order of spins or orbitals brings, so the crystal may be unstable against one.", "The hull is built from a list of measured and predicted phases of these elements, in the same method. Most of those were relaxed by a learned potential and then loosely by DFT, which in a few left the potential's cell as it was.", "In our tests the cohesive energies of 22 transition metals missed by 0.4 eV per atom on average, and a compound carries its elements' errors in proportion.", "The states at the Fermi level are averaged over about 0.1 eV.", "A label such as La1 counts that element's sites, in the structure's order.", "The formation energy is relative to double hcp La, ferromagnetic fcc Co (lower in r²SCAN than its usual form) and ferromagnetic fcc Ni.", "Our list of phases has no other structure of this formula, so none was compared.", "r²SCAN puts the magnetic metals Cr, Fe and Co too low in energy beside many of their compounds, so one that has been made can seem unstable, most of all where that element is among its competing phases. In our tests, the formation energies of CoSb, Co₂P, Zr₂Co, HfCo₂, FeGe, FeSi and Cr₃Si lay about 0.1 to 0.2 eV per atom above measured ones, but those of Pt's alloys with Cr or Fe (CrPt₃, FePt, FePt₃ and Fe₃Pt) lay about as far below."], "caution": "Some of these results are doubtful; see the notes after them.", "values": {"formation_energy_eV_per_atom": -0.103, "energy_above_hull_meV_per_atom": 39, "cohesive_energy_eV_per_atom": 4.24, "band_gap_eV": 0.0, "states_at_fermi_level_per_eV_per_atom": 0.92, "unenhanced_sommerfeld_coefficient_mJ_per_K2_per_mol_of_atoms": 2.16, "density_g_per_cm3": 6.28, "volume_Å3_per_atom": 30.94, "magnetic_order": "ferrimagnetic", "kind_of_order_is_decided_in_this_method": false, "net_moment_μB_per_formula_unit": 0.24, "dimensions_of_bonding": 3, "is_polar": false, "nearest_neighbours_Å": {"La–Co": 2.61, "La–Ni": 2.83}, "neighbours": {"La1": "2 Ni at 2.83 Å (86° apart) and 11 La at 3.49 to 4.02 Å", "La2": "2 Ni at 2.92 Å, 1 Co at 3.05 Å and 10 La at 3.68 to 4.06 Å", "La3": "2 Ni at 2.88 Å (84° apart) and 10 La at 3.49 to 4.00 Å [1 more Ni at 3.82 Å]", "La4": "2 Co at 2.61 Å (95° apart), 11 La at 3.52 to 4.06 Å and 1 Ni at 3.65 Å", "Co": "6 La (4 at 2.61 and 2 at 3.05 Å) [octahedron, uneven bonds, angles 85 to 95°]", "Ni": "7 La (6 at 2.83 to 2.92 and 1 at 3.65 Å)"}, "shortest_distances_of_other_pairs_Å": {"Co–Co": 3.87, "Ni–Ni": 3.87}, "lowest_mixture_of_other_formulas": [{"formula": "La7Ni3", "space_group": "P6_3mc", "share_of_atoms": 0.606, "formation_energy_eV_per_atom": -0.2, "structure_is_from": "the Materials Project"}, {"formula": "La4Co", "space_group": "I4_1/amd", "share_of_atoms": 0.353, "formation_energy_eV_per_atom": -0.05, "structure_is_from": "Alexandria"}, {"formula": "LaCo", "space_group": "P6_3/mmc", "share_of_atoms": 0.04, "formation_energy_eV_per_atom": -0.07, "structure_is_from": "our own calculations"}], "energy_above_that_mixture_meV_per_atom": 39}, "structure": {"cell": {"a": 19.528, "b": 3.868, "c": 9.026, "beta": 93.48}, "sites": [["La", "4i", 0.1007, 0, 0.5467], ["La", "4i", 0.1547, 0, 0.9676], ["La", "4i", 0.2739, 0, 0.6677], ["La", "4i", 0.4883, 0, 0.8053], ["Co", "2a", 0, 0, 0], ["Ni", "4i", 0.33, 0, 0.27]], "relaxed_in": "r²SCAN", "before_relaxation": {"source": "a calculated one from the Alexandria database", "space_group": "C2/m", "cell": {"a": 19.138, "b": 3.894, "c": 9.038, "beta": 94.05}, "sites": [["La", "4i", 0.099, 0, 0.5421], ["La", "4i", 0.1547, 0, 0.9685], ["La", "4i", 0.2757, 0, 0.6671], ["La", "4i", 0.4892, 0, 0.7999], ["Co", "2a", 0, 0, 0], ["Ni", "4i", 0.331, 0, 0.2678]]}}, "notes_on_the_results": {"notes": ["The relaxed crystal is itself among the listed phases, one from Alexandria.", "The magnetic order is undecided, since the lowest states are too close to rank with confidence. DFT often gives a metal weak moments that the real one lacks, so this one's may not be real."]}, "run_times": {"relaxation_and_ground_state": ["The learned potential PET-OMat, first guess at the structure, which DFT may not use (11 atoms): 9 s on 4 vCPUs (Intel Xeon).", "r²SCAN single point (11 atoms, 36 k-points, spin-polarised): 4 s on one H100 GPU.", "r²SCAN single point, 12 runs (11 atoms): from 34 s (144 k-points, light settings) to 6.0 min (144 k-points, spin-polarised, light settings) on 4 vCPUs, summing to 31 min.", "r²SCAN single point (11 atoms, 270 k-points): 15 s on 16 vCPUs (AMD EPYC).", "r²SCAN relaxation (11 atoms, 120 k-points, spin-polarised, 7 steps): 4.9 min on 4 vCPUs (Intel Xeon 6975P-C).", "r²SCAN relaxation (11 atoms, 270 k-points, 5 steps): 5 s on one H100 GPU.", "r²SCAN single point with band energies (11 atoms, 270 k-points, bands at 204 k-points, spin-polarised): 87 s on 16 vCPUs (AMD EPYC).", "Together these used 2.8 vCPU-hours and 8 s of an H100."]}}